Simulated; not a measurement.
{"formula": "Ba2Ca3Zn2", "space_group": "Cmmm", "property": "orbital make-up of the electronic states", "method": {"name": "r²SCAN, with Löwdin's projections of the states", "program": "our DFT code", "known_error": "In our tests on 61 crystals, our DFT code and VASP agreed within 0.05 eV on a centre and 1 point on a share nine times in ten, but another choice of orbitals often changes a share by 10 to 60% of itself, and typically moves a centre by 0.1 eV, or by 0.3 for an early metal's d and 0.7 for a metal's p."}, "notes": ["Our DFT code projects the states on free atoms' orbitals, made orthogonal by Löwdin's method, and our own script averages over energy, so counts and shares are approximate.", "A shell's centre is the mean energy of the middle 80% of its filled states, over all its element's atoms, and its marks are the means around their 10% and 90% points. Its count includes its share of the bonds, so a formally empty shell has one too.", "In our tests against measurement (in arXiv:1505.05245 and arXiv:2007.11150), r²SCAN put the d states of Zn and Cd 1.6 to 3.2 eV too high.", "Energies are from the Fermi level, and states are counted down to −17 eV. A shell may have gaps between its marks, so its centre is a mean and needn't be a level. Weight in a distant band can pull a mark far out, and the centre too.", "Densities of states are of both spins, and are converged to about 5%, except beside narrow peaks and in dips. Those at the Fermi level are averaged over about 0.1 eV, so beside a steep edge they take in its tail.", "The rest of the states lies in shells that aren't named, such as most elements' outer s, or in no orbital, as between the atoms. Most metals' empty p shells aren't projected on, so their neighbours' counts and shares take in part of that weight.", "The empty d shells of Ba and Ca are projected on for the shares, and not for the counts.", "The d shells of Ba and Ca are wide enough to take in part of the neighbours' states, so their weight at the Fermi level can be too high.", "These states are calculated without spin–orbit coupling, which would split Ba 5p."], "structure": {"cell": {"a": 3.932, "b": 34.049, "c": 3.891}, "sites": [["Ba", "4i", 0, 0.1903, 0], ["Ca", "2c", 0.5, 0, 0.5], ["Ca", "4i", 0, 0.0824, 0], ["Zn", "4j", 0, 0.3726, 0.5]], "relaxed_in": "r²SCAN", "starting_structure": "a calculated one from the Alexandria database"}, "values": {"filled_shells": {"Ba 5p": {"electrons_per_atom": 6.0, "centre_eV": -14.45, "lower_mark_eV": -14.8, "upper_mark_eV": -14.1}, "Zn 3d": {"electrons_per_atom": 10.0, "centre_eV": -7.11, "lower_mark_eV": -7.2, "upper_mark_eV": -7.1}}, "states_at_the_fermi_level_per_eV_per_atom": 0.99, "mean_states_per_eV_per_atom_in_ranges_from_the_fermi_level": {"−1.5 to 0 eV": 0.76, "−0.3 to 0 eV": 1.07, "0 to 0.3 eV": 0.76, "0 to 1.5 eV": 1.02}, "shares_at_the_fermi_level_percent": {"Ca 3d": 35, "Ba 5d": 33, "the rest": 33}, "states_at_the_fermi_level_per_eV_per_atom_of_its_element": {"Ba 5d": 1.13, "Ca 3d": 0.8, "Zn 3d": 0.006}}, "ground_state": {"method": "r²SCAN", "program": "our DFT code", "energy_above_hull_meV_per_atom": 35, "magnetic_order": "none"}, "notes_on_the_results": {"notes": ["Within 1.5 eV of the Fermi level the density of states, per eV and atom and averaged over about 0.1 eV, is highest (1.53) at +0.85 eV. Within 1.5 eV of the Fermi level it is lowest (0.35) at the lower end of that range."]}, "run_times": {"this_property": ["Our DFT code, r²SCAN single point with density of states, 2 runs (7 atoms, 9×9×9 k-mesh, 17×17×17 k-mesh for the density of states): 56 to 60 s each on 16 vCPUs (AMD EPYC).", "Of these, the runs added for the analysis of the shells (methods run: r²SCAN) used 16 vCPU-minutes.", "Of these, the runs added for the analysis of the Fermi level (methods run: r²SCAN) used 15 vCPU-minutes.", "A calculation may also rest on runs that weren't added for it."]}}